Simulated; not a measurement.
{"material": "amorphous Al₇₆Zr₂₄ oxynitride with 40% N", "nominal_atomic_percent": {"Al": 32.34, "N": 22.98, "O": 34.47, "Zr": 10.21}, "how_its_cells_were_made": "The learned potential PET-MAD-S 1.6 cooled 6 melts of about 101 atoms (starting temperature 3700 to 4200 K) at 80 to 93 K/ps, with its pressure corrected to DFT's, to 45% of their starting temperature, and then to 300 K in a few ps. VASP, in r²SCAN+rVV10 without spin, then relaxed each glass's atoms and volume at 0 K. Springs kept the hot anions from pairing. So fast a quench leaves more disorder than a real glass has, and the composition may really crystallise or unmix.", "cell": "Number 4 of 6. One cell's values scatter about the glass's.", "atoms_in_the_cell": {"Al": 33, "N": 23, "O": 35, "Zr": 10}, "structure": {"method": "A learned potential's quench, last relaxed in r²SCAN+rVV10 by our DFT code.", "cubic_cell_side_angstrom": 10.649, "positions_angstrom": {"Al": [[1.29, 6.93, 6.76], [10.06, 2.53, 3.94], [9.75, 2.38, 9.37], [4.86, 6.34, 0.49], [4.42, 9.39, 0.16], [1.71, 1.17, 0.55], [8.19, 4.99, 7.97], [6.35, 7.74, 2.12], [10.33, 7.96, 4.11], [5.47, 4.06, 9.31], [2.11, 9.34, 5.72], [0.97, 5.27, 3.99], [7.04, 2.34, 4.21], [5.07, 5.3, 3.62], [9.19, 8.42, 1.89], [8.43, 5.19, 4.71], [9.25, 0.17, 3.96], [5.14, 1.53, 1.72], [1.78, 9.61, 2.51], [3.68, 2.29, 9.82], [3.98, 3.43, 5.36], [8.25, 2.09, 1.45], [2.0, 10.21, 8.86], [10.53, 9.19, 10.18], [8.9, 0.86, 6.58], [4.29, 9.59, 3.19], [4.6, 1.01, 5.13], [6.21, 2.6, 7.28], [2.96, 7.1, 4.67], [10.06, 8.7, 7.1], [2.74, 4.57, 7.88], [0.08, 3.69, 1.33], [3.21, 7.2, 9.09]], "N": [[9.58, 4.11, 8.78], [7.69, 0.71, 4.86], [6.49, 4.33, 7.84], [3.5, 9.14, 9.17], [8.8, 9.01, 3.68], [0.51, 8.45, 5.65], [0.38, 8.39, 2.37], [6.03, 4.98, 0.1], [2.8, 9.03, 4.06], [5.34, 2.15, 8.98], [5.67, 8.07, 0.45], [10.36, 1.18, 5.19], [3.92, 3.92, 3.59], [6.65, 2.48, 2.32], [3.42, 2.07, 1.03], [5.64, 2.52, 5.51], [3.16, 6.75, 0.19], [8.36, 1.6, 10.37], [4.91, 6.88, 8.3], [1.9, 6.13, 8.32], [7.97, 7.04, 1.55], [2.92, 1.86, 5.18], [0.73, 3.6, 3.15]], "O": [[3.41, 9.42, 1.62], [8.7, 9.68, 6.66], [8.62, 3.42, 4.5], [0.19, 7.5, 10.43], [9.37, 1.4, 2.67], [4.6, 6.44, 4.84], [7.98, 5.67, 6.3], [5.29, 6.29, 2.23], [10.26, 6.97, 7.49], [5.13, 10.18, 5.89], [2.97, 7.93, 6.45], [5.89, 8.87, 3.37], [4.01, 4.58, 6.66], [4.59, 0.7, 3.31], [9.94, 6.08, 4.12], [3.63, 4.02, 9.32], [1.51, 0.7, 2.36], [8.9, 9.22, 0.24], [6.89, 5.19, 3.77], [2.17, 10.52, 7.03], [8.97, 3.8, 1.46], [1.74, 5.84, 5.45], [1.58, 3.44, 7.26], [6.39, 7.93, 6.32], [8.3, 6.45, 9.05], [5.5, 0.23, 0.49], [2.13, 6.33, 3.13], [6.59, 9.42, 8.82], [10.15, 1.4, 7.89], [0.63, 5.11, 0.53], [0.38, 2.36, 0.2], [7.51, 1.44, 7.57], [1.22, 10.18, 0.02], [2.34, 1.28, 9.3], [0.29, 9.42, 8.48]], "Zr": [[2.64, 2.43, 3.11], [10.59, 5.81, 9.2], [4.97, 8.85, 7.59], [1.53, 6.78, 1.23], [1.23, 1.67, 6.63], [7.43, 7.89, 10.06], [7.3, 4.96, 1.63], [6.81, 0.76, 9.49], [7.13, 9.4, 5.11], [5.71, 5.97, 6.69]]}}, "density": {"method": "The volume that VASP's r²SCAN+rVV10 gave after the learned potential's quench.", "known_error": "It was 4% from the measured density (root mean square) in 45 oxide glasses and dense films.", "g_per_cm3": 3.69}, "thermal_conductivity": {"method": "Calculated by the harmonic theory of Allen and Feldman, in r²SCAN+rVV10 without spin, by our plane-wave PAW DFT code. That relaxed the cell's atoms again at its volume, to 0.003 eV/Å, and found its force constants by perturbation theory, at 500 eV and Γ. They were interpolated to 4×4×4 wavevectors, with the long-ranged forces of the Born charges. A mode's diffusivity sums its couplings to the others by the heat flux, and we gave that sum's delta function a Gaussian's standard deviation of 1.4 meV, which is four spacings of the lower half of the modes. The modes have Bose–Einstein statistics, and the structure is frozen at every temperature. Anharmonicity, the long free paths of sound waves, any electrons' heat and a film's interfaces are left out.", "known_error": "It usually reads low, and it failed its check on films. For about 55 bulk oxide glasses at room temperature, it gave a median 0.8 of the measured value, and 0.65 to 1.1 for eight in ten. About a quarter of those were measured as diffusivities, which we multiplied by our own heat capacities. For 19 oxide and nitride films the median was 0.8 too, but that range was 0.5 to 1.6, and it predicted the changes between one laboratory's films no better than assuming none. In–Zn and In–Ga–Zn oxides read 0.45 to 0.75, and no oxide of Hf or Zr could be checked. Other temperatures are nearly unchecked, and the cold values can be much lower still, as Si₃N₄'s was at 100 K.", "cautions": ["Some of these results are doubtful; see the notes after them."], "at_300_k_w_per_m_k": 1.15, "along_x_y_and_z_at_300_k_w_per_m_k": [1.13, 1.13, 1.19], "by_temperature_w_per_m_k": {"100 K": 0.469, "150 K": 0.72, "200 K": 0.91, "250 K": 1.05, "300 K": 1.15, "400 K": 1.28, "500 K": 1.36, "600 K": 1.4}, "notes_on_the_results": {"cautions": ["In this cell, halving or doubling the Gaussian changes the value at 100 K by 12%."]}}, "dielectric_response": {"method": "Perturbation theory in r²SCAN+rVV10 by our DFT code, on a shifted 2×2×2 mesh, with the ions' part from the harmonic modes at Γ. One soft mode can dominate that part in a cell.", "known_error": "These weren't themselves checked against measurements. In 356 oxide cells both constants were a median 2% above those of a method in VASP, whose static constant erred by about 25% against measured oxides. That one was 1.6 to 1.8 times too high for five of nine films with much La or Zr, and only 0.4 to 0.6 of the four highest measured constants, those of Nb₂O₅, SrTa₂O₆, LaLuO₃ and a bismuth borate.", "electronic_dielectric_constant": 3.98, "static_dielectric_constant": 11.3, "mean_born_charges_e": {"Al": 2.74, "N": -2.54, "O": -2.19, "Zr": 4.48}}, "run_times": ["r²SCAN+rVV10 relaxation, perturbation theory with a field and Allen–Feldman sums in our DFT code (101 atoms): 434 s on 16 vCPUs (AMD EPYC)."]}